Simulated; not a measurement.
{"formula": "Sc4Ru2PdCu", "space_group": "R-3m", "property": "Bader charges", "method": {"name": "r²SCAN, with Bader's analysis of the density", "program": "our DFT code", "known_error": "In our tests on over 100 crystals, our DFT code's and VASP's mean charges of an element differed by 0.01 e in the median, and by about 0.3 e at most, in perchlorates, where our DFT code's match a calculation with all the electrons."}, "notes": ["A Bader charge is not an oxidation state: in a salt it's usually smaller, and in an alloy it also counts how the atoms share the space.", "Our own script averages the atoms' charges, and gives any maximum of the density on a bond between two like atoms of a non-metal or metalloid to those atoms.", "Electrons between the atoms, as in an electride, count as an atom's unless the density has a maximum there."], "values": {"mean_charges_e": {"Sc": 1.51, "Ru": -1.8, "Pd": -1.45, "Cu": -1.01}, "mean_basin_volumes_Å3": {"Sc": 10.5, "Ru": 25.2, "Pd": 22.6, "Cu": 18.6}}, "structure": {"cell": {"a": 4.552, "c": 22.339}, "sites": [["Sc", "6c", 0, 0, 0.1258], ["Sc", "6c", 0, 0, 0.3759], ["Ru", "6c", 0, 0, 0.2495], ["Pd", "3a", 0, 0, 0], ["Cu", "3b", 0, 0, 0.5]], "relaxed_in": "r²SCAN", "starting_structure": "a calculated one from the Alexandria database"}, "ground_state": {"method": "r²SCAN", "program": "our DFT code", "energy_above_hull_meV_per_atom": 27, "magnetic_order": "none"}, "run_times": {"this_property": ["Our DFT code, r²SCAN single point with Bader charges (8 atoms, 864 k-points): 26 s on 4 vCPUs (AMD EPYC)."]}}